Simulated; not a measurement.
{"formula": "Tl6I5Cl", "space_group": "C2/m", "property": "orbital make-up of the electronic states", "method": {"name": "r²SCAN+rVV10, with Löwdin's projections of the states", "program": "our DFT code", "known_error": "In our tests on 61 crystals, our DFT code and VASP agreed within 0.05 eV on a centre and 1 point on a share nine times in ten, but another choice of orbitals often changes a share by 10 to 60% of itself, and typically moves a centre by 0.1 eV, or by 0.3 for an early metal's d and 0.7 for a metal's p."}, "notes": ["Our DFT code projects the states on free atoms' orbitals, made orthogonal by Löwdin's method, and our own script averages over energy, so counts and shares are approximate.", "A shell's centre is the mean energy of the middle 80% of its filled states, over all its element's atoms, and its marks are the means around their 10% and 90% points. Its count includes its share of the bonds, so a formally empty shell has one too.", "Energies are from the valence-band top, and states are counted down to −17 eV. A shell may have gaps between its marks, so its centre is a mean and needn't be a level. Weight in a distant band can pull a mark far out, and the centre too.", "The shares of the highest filled and the lowest empty state are means over any states that are degenerate with them. Those within 0.3 eV can differ, since a flatter band nearby can outweigh that state.", "The rest of the states lies in shells that aren't named, such as most elements' outer s, or in no orbital, as between the atoms.", "These states are calculated without spin–orbit coupling, which would split I 5p and Tl 6p.", "The remaining notes are on the crystal's structure and ground state.", "Without spin–orbit coupling, the gap in r²SCAN+rVV10 of a halide of Tl or Pb is typically about 10% too narrow.", "With spin–orbit coupling a gap in r²SCAN+rVV10 is usually too narrow, so it needn't be nearer the real one than the gap without."], "structure": {"cell": {"a": 8.292, "b": 14.729, "c": 8.393, "beta": 110.39}, "sites": [["Tl", "4i", 0.2755, 0, 0.7506], ["Tl", "8j", 0.2313, 0.343, 0.7338], ["I", "2a", 0, 0, 0], ["I", "4g", 0, 0.3182, 0], ["I", "4h", 0, 0.1593, 0.5], ["Cl", "2d", 0, 0.5, 0.5]], "relaxed_in": "r²SCAN+rVV10", "starting_structure": "a calculated one from the Alexandria database"}, "values": {"filled_shells": {"Tl 6s": {"electrons_per_atom": 2.0, "centre_eV": -4.18, "lower_mark_eV": -5.3, "upper_mark_eV": -0.7}, "Tl 6p": {"electrons_per_atom": 0.9, "centre_eV": null, "lower_mark_eV": null, "upper_mark_eV": -1.2}, "I 5p": {"electrons_per_atom": 5.2, "centre_eV": -1.68, "lower_mark_eV": -3.7, "upper_mark_eV": -0.6}, "Cl 3p": {"electrons_per_atom": 5.4, "centre_eV": -2.55, "lower_mark_eV": -4.2, "upper_mark_eV": -1.4}}, "shares_within_0.3_eV_of_the_valence_band_top_percent": {"I 5p": 59, "Tl 6s": 31, "Cl 3p": 6, "Tl 6p": 4, "the rest": 1}, "shares_within_0.3_eV_of_the_conduction_band_bottom_percent": {"Tl 6p": 80, "I 5p": 2, "Tl 6s": 1, "the rest": 16}, "shares_of_the_highest_filled_state_percent": {"I 5p": 59, "Tl 6s": 34, "Cl 3p": 6, "Tl 6p": 1, "the rest": 1}, "shares_of_the_lowest_empty_state_percent": {"Tl 6p": 83, "the rest": 17}}, "ground_state": {"method": "r²SCAN+rVV10", "program": "our DFT code", "energy_above_hull_meV_per_atom": 29, "magnetic_order": "none"}, "notes_on_the_results": {"notes": ["Part of Tl 6p lies far down, among the s bands, which pull its lower mark down to −12.2 eV, and can pull its centre too, which comes out at −3.65 eV, so neither is given as a value."]}, "run_times": {"this_property": ["Our DFT code, r²SCAN+rVV10 single point with density of states (12 atoms, 4×4×4 k-mesh, 448-point k-mesh for the density of states): 71 s on 16 vCPUs (Intel Xeon)."]}}